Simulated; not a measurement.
{"material": "amorphous SiO₂/largely crystalline HfO₂ with an oxide layer of 50% Lu and 50% Nb, at 3.6×10¹⁴ cations/cm²", "family": "thinner and thicker dipole layers between amorphous silica and largely crystalline hafnia", "design": {"dopant": "Lu", "codopant": "Nb", "share": 50, "cations": 4}, "added_cations_1e14_per_cm2": {"Lu": 1.81, "Nb": 1.81}, "method": "Learned potentials made this structure. NEP89 quenched the two films, and PET-MAD relaxed them, and then, with every mass set to 25 u, melted the middle of the stack at 5000 K, held it at 3200 K for 4.5 ps, cooled it to 1400 K in 9 ps and then to 100 K, and relaxed it. r²SCAN at 500 eV (PAW, Γ point, dipole correction) then relaxed it for up to 12 steps, towards 0.12 eV/Å. Atoms tagged 0 stayed where the potentials put them, and those tagged 2 moved as one body. The undoped stacks' and crystalline oxides' values were calculated beforehand in the DFT code, with the same PAW files. A threshold shift is the vacuum step of a blank, which is the same stack with a layer of HfO₂, less this stack's. The blank's layer has as many cations as this one. What HSE06 adds to the blank is taken from a blank with eight. No cell was tested for whether bonds still join the silica to the hafnia.", "check_against_measurements": "At this dose the method failed its check. With La, Al and Y, mean shifts from the blank were 0.165 V off, where predicting no shift gives 0.166, though the three came out in the measured order. From the stack with no layer, which wasn't the check's zero, they were 0.05 V off. The measured values were interpolated or scaled from other doses, and the other elements and quantities are unchecked at this one. No measured shift was compared for Lu. No measured shift was compared for Nb.", "limits": "There is no silicon channel, gate metal or fixed charge, and the layer was put at the interface by hand. The potentials have no explicit long-range electrostatics. PET-MAD's energies favour large dipoles more than r²SCAN's do, so it probably exaggerates differences between layers. The slab's free faces can set its gap. The melt's height is fixed by an assumed volume for each oxide, which the added thickness mostly repeats.", "note": "This is one small glass. Its step scatters from glass to glass by 0.6 to 1.2 V, depending on the layer, so only the mean of many is a prediction. A state's shares are as the DFT code divides it among the atoms, and another division would give other shares.", "zero_of_the_shifts": "The blank only adds HfO₂ to HfO₂, which should shift nothing, yet its vacuum step lies 0.21 ± 0.05 V from that of the stack with no layer, for an unknown cause. So the zero of these shifts is unsure by about that much, and those from the blank were mostly more negative than the measured ones. This layer's mean shift is negative from the blank and positive from the stack with no layer, so the calculation doesn't show which way it moves a threshold.", "threshold_shift_of_all_cells_V": {"mean": -0.045, "standard_error": 0.076, "cells": 127, "mean_from_the_stack_with_no_layer": 0.175}, "r2SCAN": {"vacuum_step_hafnia_less_silica_eV": -1.2, "slab_gap_eV": 3.285, "highest_filled_state_shares": {"O": 0.94, "Si": 0.0, "Hf": 0.04, "Lu": 0.01, "Nb": 0.0}, "lowest_empty_state_shares": {"O": 0.32, "Si": 0.0, "Hf": 0.06, "Lu": 0.0, "Nb": 0.61}, "threshold_shift_V": -0.211, "largest_force_left_eV_per_angstrom": 0.119, "dopants": {"Lu": {"effective_coordination_number": 5.6, "oxygen_bond_angstrom": 2.223, "share_of_its_oxygens_on_Si": 0.54, "share_of_its_oxygens_on_Hf": 0.69}, "Nb": {"effective_coordination_number": 4.9, "oxygen_bond_angstrom": 1.944, "share_of_its_oxygens_on_Si": 0.27, "share_of_its_oxygens_on_Hf": 0.73}}, "Si_O_Si_bridges": 41, "oxygens_on_one_Si": 14, "O_O_bonds": 0}, "structure_from_the_learned_potentials": {"cell_angstrom": [10.5, 10.5, 28.0], "elements": "O Si O Si O O Si Si O Si O Si O O O O Si O O O O Si Si O O O Si O O O O O Si O O O O Si O O O O Si O O Si Si Si O O O Si O O Si O O O O O O Si Si O O O O O Si Si Si Si O Hf O O Hf O O O Hf Hf O O O Hf O Hf O Hf O O Hf O O O O Hf O O O O O Hf Hf O O Hf Hf O O Hf Hf O Hf O O Hf O O O O O O O O Hf O Hf O Hf O O O O O O Hf O O O Hf Hf Hf O Lu O O Lu O Nb Nb O O O O", "tags": "001110000111110001010111100110010101011101101011111100110110000000000011112222222112121111212222121111112121222222222121111222211122121211112111111111111111", "positions_angstrom": [[10.264, 2.8, 5.382], [2.263, 7.018, 6.926], [2.41, 2.907, 17.192], [9.582, 5.492, 15.475], [3.204, 6.766, 11.027], [3.798, 2.827, 8.171], [10.419, 5.594, 7.421], [8.931, 3.667, 5.89], [3.517, 6.931, 5.923], [3.688, 6.778, 12.542], [7.386, 1.406, 9.601], [3.79, 2.351, 9.751], [7.617, 3.922, 10.913], [5.012, 1.379, 10.121], [2.628, 7.058, 8.506], [5.298, 7.05, 7.747], [6.586, 6.3, 8.339], [7.043, 7.444, 14.548], [7.691, 7.498, 8.404], [7.008, 6.257, 12.302], [1.378, 5.684, 6.743], [7.464, 5.529, 10.928], [4.27, 9.703, 13.558], [9.507, 2.5, 9.98], [0.869, 10.322, 11.058], [4.754, 1.205, 6.229], [3.985, 2.627, 6.566], [3.169, 9.256, 10.205], [0.457, 4.58, 15.295], [5.816, 10.239, 8.2], [1.142, 0.468, 6.012], [2.55, 6.715, 13.68], [9.658, 3.0, 8.452], [3.157, 10.378, 12.56], [2.437, 2.69, 6.018], [7.175, 1.943, 15.269], [10.167, 6.987, 8.198], [8.618, 8.028, 14.483], [3.768, 3.635, 10.774], [5.74, 10.425, 13.384], [7.506, 3.908, 5.104], [0.98, 7.929, 10.25], [6.165, 0.328, 9.655], [3.308, 9.922, 7.322], [7.852, 1.671, 12.173], [5.055, 7.336, 6.159], [0.383, 9.396, 9.823], [9.044, 7.464, 9.258], [6.292, 5.803, 9.836], [6.431, 9.62, 10.639], [9.315, 9.013, 9.706], [3.901, 3.78, 12.389], [1.452, 8.335, 6.418], [1.031, 9.946, 8.418], [2.551, 7.757, 9.946], [2.568, 1.416, 10.264], [5.306, 8.948, 5.936], [2.591, 3.888, 13.328], [9.618, 6.714, 14.44], [5.923, 6.235, 5.294], [10.247, 4.506, 8.604], [1.723, 9.815, 6.996], [6.281, 4.722, 5.865], [6.855, 5.044, 7.354], [4.933, 3.802, 5.937], [8.547, 2.899, 7.273], [9.44, 5.187, 6.2], [0.447, 2.175, 7.866], [0.943, 2.064, 6.297], [4.836, 10.209, 6.894], [2.499, 0.007, 11.063], [8.069, 2.366, 10.702], [8.027, 4.899, 15.446], [2.526, 5.158, 14.858], [0.6, 6.448, 22.833], [0.594, 8.89, 22.894], [9.349, 2.502, 22.471], [2.345, 6.498, 20.874], [4.095, 6.447, 22.831], [2.346, 1.25, 20.89], [2.345, 7.744, 22.463], [6.302, 5.584, 14.186], [8.684, 8.866, 13.134], [9.346, 9.222, 21.081], [2.21, 8.069, 16.984], [5.848, 2.502, 22.472], [5.304, 2.512, 17.013], [5.719, 1.208, 18.727], [5.884, 4.862, 17.4], [2.421, 6.792, 18.581], [5.843, 6.502, 20.873], [4.591, 5.357, 12.606], [0.598, 5.085, 21.356], [2.346, 3.968, 21.074], [7.597, 8.89, 22.896], [0.597, 3.647, 22.89], [7.48, 0.088, 19.212], [9.346, 7.746, 22.464], [4.753, 2.513, 12.95], [3.981, 0.071, 19.151], [7.695, 5.655, 19.243], [2.495, 5.316, 17.041], [0.67, 5.253, 19.155], [9.486, 6.684, 18.861], [4.096, 10.337, 21.372], [0.595, 0.131, 19.265], [9.349, 6.498, 20.877], [0.646, 4.062, 17.515], [7.598, 10.338, 21.374], [5.848, 3.973, 21.077], [7.598, 1.205, 22.849], [2.347, 2.5, 22.472], [0.596, 10.337, 21.373], [9.35, 3.968, 21.072], [7.6, 5.084, 21.353], [0.6, 1.203, 22.849], [4.094, 8.888, 22.892], [9.251, 1.614, 18.764], [4.098, 1.202, 22.848], [4.203, 7.806, 18.519], [4.051, 5.277, 19.141], [4.608, 8.115, 12.891], [9.275, 0.391, 17.278], [5.848, 9.226, 21.084], [7.6, 3.647, 22.887], [5.847, 1.254, 20.89], [5.846, 7.744, 22.463], [0.755, 7.779, 19.03], [7.656, 9.458, 17.337], [8.985, 8.492, 18.451], [4.096, 5.084, 21.355], [2.345, 9.223, 21.081], [7.352, 2.532, 18.611], [9.347, 1.249, 20.891], [9.292, 3.224, 17.24], [7.595, 6.45, 22.827], [2.228, 0.147, 17.204], [2.242, 1.384, 18.777], [0.571, 2.606, 18.922], [4.529, 5.118, 15.159], [4.096, 3.645, 22.888], [7.275, 3.378, 16.769], [3.786, 9.385, 17.121], [5.879, 6.472, 18.682], [6.678, 7.718, 17.463], [6.823, 8.606, 12.346], [9.87, 5.904, 17.026], [6.808, 3.799, 13.507], [0.407, 9.33, 17.545], [8.786, 6.386, 10.46], [6.529, 1.962, 13.525], [4.092, 3.859, 17.7], [4.043, 2.661, 19.141], [5.752, 10.317, 17.225], [3.901, 9.503, 15.089], [8.937, 8.847, 15.826]]}, "structure_after_r2SCAN": {"cell_angstrom": [10.5, 10.5, 28.0], "elements": "O Si O Si O O Si Si O Si O Si O O O O Si O O O O Si Si O O O Si O O O O O Si O O O O Si O O O O Si O O Si Si Si O O O Si O O Si O O O O O O Si Si O O O O O Si Si Si Si O Hf O O Hf O O O Hf Hf O O O Hf O Hf O Hf O O Hf O O O O Hf O O O O O Hf Hf O O Hf Hf O O Hf Hf O Hf O O Hf O O O O O O O O Hf O Hf O Hf O O O O O O Hf O O O Hf Hf Hf O Lu O O Lu O Nb Nb O O O O", "tags": "001110000111110001010111100110010101011101101011111100110110000000000011112222222112121111212222121111112121222222222121111222211122121211112111111111111111", "positions_angstrom": [[10.264, 2.8, 5.382], [2.263, 7.018, 6.926], [2.486, 2.86, 17.127], [9.662, 5.474, 15.408], [3.268, 6.781, 10.996], [3.798, 2.827, 8.171], [10.419, 5.594, 7.421], [8.931, 3.667, 5.89], [3.517, 6.931, 5.923], [3.761, 6.786, 12.505], [7.385, 1.457, 9.556], [3.81, 2.361, 9.75], [7.648, 3.934, 10.906], [5.023, 1.377, 10.122], [2.628, 7.058, 8.506], [5.298, 7.05, 7.747], [6.586, 6.3, 8.339], [7.14, 7.464, 14.526], [7.691, 7.498, 8.404], [7.058, 6.261, 12.3], [1.378, 5.684, 6.743], [7.484, 5.538, 10.92], [4.327, 9.698, 13.519], [9.528, 2.49, 9.978], [0.894, 10.322, 11.061], [4.754, 1.205, 6.229], [3.985, 2.627, 6.566], [3.186, 9.276, 10.18], [0.517, 4.546, 15.226], [5.816, 10.239, 8.2], [1.142, 0.468, 6.012], [2.614, 6.74, 13.632], [9.658, 3.0, 8.452], [3.197, 10.377, 12.544], [2.437, 2.69, 6.018], [7.271, 1.918, 15.228], [10.167, 6.987, 8.198], [8.721, 8.014, 14.439], [3.819, 3.651, 10.755], [5.792, 10.432, 13.355], [7.506, 3.908, 5.104], [1.01, 7.931, 10.264], [6.187, 0.355, 9.635], [3.308, 9.922, 7.322], [7.885, 1.673, 12.141], [5.055, 7.336, 6.159], [0.405, 9.393, 9.831], [9.049, 7.475, 9.249], [6.305, 5.801, 9.836], [6.502, 9.66, 10.618], [9.338, 9.012, 9.709], [3.963, 3.797, 12.369], [1.452, 8.335, 6.418], [1.031, 9.946, 8.418], [2.578, 7.769, 9.94], [2.584, 1.434, 10.269], [5.306, 8.948, 5.936], [2.652, 3.908, 13.297], [9.702, 6.687, 14.357], [5.923, 6.235, 5.294], [10.247, 4.506, 8.604], [1.723, 9.815, 6.996], [6.281, 4.722, 5.865], [6.855, 5.044, 7.354], [4.933, 3.802, 5.937], [8.547, 2.899, 7.273], [9.44, 5.187, 6.2], [0.447, 2.175, 7.866], [0.943, 2.064, 6.297], [4.836, 10.209, 6.894], [2.522, 0.018, 11.056], [8.083, 2.379, 10.681], [8.101, 4.908, 15.411], [2.576, 5.185, 14.807], [0.67, 6.422, 22.754], [0.665, 8.864, 22.815], [9.42, 2.476, 22.392], [2.416, 6.471, 20.795], [4.166, 6.421, 22.752], [2.417, 1.223, 20.811], [2.416, 7.717, 22.384], [6.358, 5.6, 14.181], [8.776, 8.884, 13.107], [9.416, 9.196, 21.002], [2.302, 8.014, 16.893], [5.919, 2.476, 22.393], [5.375, 2.482, 16.948], [5.8, 1.172, 18.646], [5.946, 4.839, 17.315], [2.487, 6.76, 18.508], [5.914, 6.475, 20.794], [4.66, 5.369, 12.566], [0.669, 5.058, 21.277], [2.417, 3.941, 20.995], [7.668, 8.864, 22.817], [0.668, 3.62, 22.811], [7.553, 0.053, 19.129], [9.417, 7.719, 22.385], [4.818, 2.536, 12.932], [4.06, 0.04, 19.074], [7.772, 5.616, 19.158], [2.555, 5.273, 16.978], [0.734, 5.228, 19.082], [9.56, 6.664, 18.788], [4.167, 10.31, 21.293], [0.656, 0.109, 19.176], [9.42, 6.471, 20.798], [0.717, 4.03, 17.445], [7.668, 10.312, 21.295], [5.919, 3.946, 20.998], [7.668, 1.178, 22.77], [2.418, 2.473, 22.393], [0.667, 10.31, 21.294], [9.421, 3.942, 20.993], [7.671, 5.058, 21.274], [0.671, 1.176, 22.77], [4.165, 8.862, 22.813], [9.335, 1.585, 18.686], [4.168, 1.176, 22.768], [4.275, 7.762, 18.462], [4.12, 5.236, 19.065], [4.676, 8.128, 12.844], [9.335, 0.383, 17.189], [5.918, 9.2, 21.005], [7.671, 3.62, 22.808], [5.918, 1.227, 20.811], [5.916, 7.718, 22.384], [0.83, 7.756, 18.941], [7.741, 9.423, 17.275], [9.06, 8.471, 18.399], [4.167, 5.057, 21.276], [2.416, 9.196, 21.002], [7.422, 2.501, 18.545], [9.418, 1.222, 20.812], [9.362, 3.203, 17.186], [7.666, 6.423, 22.748], [2.324, 0.106, 17.139], [2.311, 1.346, 18.7], [0.653, 2.581, 18.851], [4.572, 5.14, 15.107], [4.167, 3.619, 22.809], [7.356, 3.364, 16.718], [3.874, 9.339, 17.076], [5.96, 6.432, 18.604], [6.746, 7.69, 17.399], [6.899, 8.631, 12.322], [9.954, 5.893, 16.952], [6.851, 3.809, 13.52], [0.475, 9.296, 17.431], [8.802, 6.394, 10.447], [6.588, 1.966, 13.509], [4.157, 3.822, 17.638], [4.123, 2.625, 19.08], [5.833, 10.285, 17.15], [3.969, 9.467, 15.046], [9.084, 8.794, 15.794]]}, "run_times": ["melt and quench of 2 cells with the learned potential PET-MAD, 64 runs (156 atoms): 2,317 to 8,830 s each on 4 vCPUs (AMD EPYC, Intel Xeon).", "r²SCAN relaxation, 128 runs (156 atoms): 82 to 700 s each on 16 vCPUs (AMD EPYC, Intel Xeon).", "HSE06 single point, 4 runs (156 atoms): 394 to 645 s each on 16 vCPUs (AMD EPYC, Intel Xeon)."]}